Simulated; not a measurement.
{"formula": "CeNi3", "space_group": "P6_3/mmc", "property": "relaxed structure and formation energy", "method": {"name": "r²SCAN", "program": "dft", "known_error": "On alloys and other crystals with few anions or none in our tests, it missed measured formation enthalpies by 0.05 eV per atom and volumes by 1.5% on average. Its competing phases and elements may have used any of our builds. Put on one zero, their energies agreed within 0.13 meV per atom in nine of ten, but about one magnetic run in fifty ended in another state."}, "notes": ["A learned potential took the relaxation's first steps, and DFT finished it. No distortion of lower symmetry was looked for, except any that an order of spins or orbitals brings, so the crystal may be unstable against one.", "The hull is built from a list of measured and predicted phases of these elements, in the same method. Most of those were relaxed by a learned potential and then loosely by DFT, which in a few left the potential's cell as it was.", "In our tests the cohesive energies of 22 transition metals missed by 0.4 eV per atom on average, and a compound carries its elements' errors in proportion.", "The states at the Fermi level are averaged over about 0.1 eV.", "A label such as Ce1 counts that element's sites, in the structure's order.", "The formation energy is relative to fcc Ce and ferromagnetic fcc Ni.", "r²SCAN leaves the 4f electron of trivalent Ce at the Fermi level, which can make an insulator a metal. A partly filled 4f shell has several states in r²SCAN, and a calculation can end in one that is up to 0.1 eV per atom above the lowest."], "caution": "Some of these results are doubtful; see the notes after them.", "structure": {"cell": {"a": 4.888, "c": 16.415}, "sites": [["Ce", "2c", "1/3", "2/3", 0.25], ["Ce", "4f", "1/3", "2/3", 0.0419], ["Ni", "2a", 0, 0, 0], ["Ni", "2b", 0, 0, 0.25], ["Ni", "2d", "1/3", "2/3", 0.75], ["Ni", "12k", 0.166, 0.332, 0.6272]], "relaxed_in": "r²SCAN", "before_relaxation": {"source": "a measured one from the Crystallography Open Database", "space_group": "P6_3/mmc", "cell": {"a": 4.961, "c": 16.522}, "sites": [["Ce", "2c", "1/3", "2/3", 0.25], ["Ce", "4f", "1/3", "2/3", 0.0411], ["Ni", "2a", 0, 0, 0], ["Ni", "2b", 0, 0, 0.25], ["Ni", "2d", "1/3", "2/3", 0.75], ["Ni", "12k", 0.1666, 0.3332, 0.6266]]}}, "values": {"formation_energy_eV_per_atom": -0.329, "energy_above_hull_meV_per_atom": 0, "cohesive_energy_eV_per_atom": 4.81, "band_gap_eV": 0.0, "states_at_fermi_level_per_eV_per_atom": 0.91, "unenhanced_sommerfeld_coefficient_mJ_per_K2_per_mol_of_atoms": 2.14, "density_g_per_cm3": 9.28, "volume_Å3_per_atom": 14.15, "magnetic_order": "ferromagnetic", "kind_of_order_is_decided_in_this_method": false, "net_moment_μB_per_formula_unit": 0.08, "dimensions_of_bonding": 3, "is_polar": false, "nearest_neighbours_Å": {"Ni–Ni": 2.43, "Ce–Ni": 2.82}, "neighbours": {"Ce1": "18 Ni (6 at 2.82 and 12 at 3.17 Å) and 2 Ce at 3.42 Å", "Ce2": "12 Ni (6 at 2.82, 3 at 2.90 and 3 at 3.12 Å) and 4 Ce (3 at 3.14 and 1 at 3.42 Å)", "Ni1": "6 Ni at 2.52 Å and 6 Ce at 2.90 Å [icosahedron]", "Ni2": "9 Ni (6 at 2.46 and 3 at 2.82 Å) and 3 Ce at 2.82 Å", "Ni3": "9 Ni (6 at 2.46 and 3 at 2.82 Å) and 3 Ce at 2.82 Å", "Ni4": "7 Ni at 2.43 to 2.52 Å and 5 Ce (2 at 2.82, 1 at 3.12 and 2 at 3.17 Å) [icosahedron]"}, "lowest_mixture_of_other_formulas": [{"formula": "Ce2Ni7", "space_group": "P6_3/mmc", "share_of_atoms": 0.9, "formation_energy_eV_per_atom": -0.321, "structure_is_from": "the Materials Project"}, {"formula": "CeNi", "space_group": "Fd-3m", "share_of_atoms": 0.1, "formation_energy_eV_per_atom": -0.386, "structure_is_from": "Alexandria"}], "energy_above_that_mixture_meV_per_atom": -1}, "measured": ["Measured at an unlisted temperature: a = 4.961 Å and c = 16.522 Å (Filinchuk et al., Inorganic Chemistry, 2007; COD 4307823). The relaxed volume is 3.5% smaller. In the measured cell, the relaxed fractional coordinates put every atom within 0.02 Å of its measured place.", "Measurements find no magnetic order (a Pauli paramagnet; quoted by Kwiecień and Chełkowska, Molecular Physics Reports, 2004).", "Measured: volume 14.80 Å³/atom (diffraction).", "Measured: volume 14.67 Å³/atom (diffraction)."], "notes_on_the_results": {"notes": ["Another structure of this formula, one built by analogy with a form of SmNi₃, in space group R-3m, lies 2 meV per atom above the crystal, which counts as a tie, and has nearly the same volume.", "The relaxed crystal is itself among the listed phases, one from the Materials Project, and the Materials Project or the COD lists a sample in its space group.", "The magnetic order is undecided, since the lowest states are too close to rank with confidence. DFT often gives a metal weak moments that the real one lacks, so this one's may not be real."]}, "run_times": {"relaxation_and_ground_state": ["The learned potential PET-OMat, first guess at the structure, which DFT may not use (24 atoms): 9 s on 4 vCPUs (Intel Xeon).", "r²SCAN single point, 2 runs (24 atoms): 18 s (147 k-points, light settings) and 33 s (50 k-points, spin-polarised) on 4 vCPUs (AMD EPYC).", "r²SCAN single point, 20 runs: from 11 s (24 atoms, 300 k-points) to 4.4 min (48 atoms, 96 k-points, spin-polarised, light settings) on 16 vCPUs (AMD EPYC), summing to 22 min.", "r²SCAN relaxation, 2 runs (24 atoms, 192 k-points, spin-polarised, 6 steps): 40 to 44 s each on 16 vCPUs (AMD EPYC).", "r²SCAN single point with band energies (24 atoms, 300 k-points, bands at 78 k-points, spin-polarised): 62 s on 16 vCPUs (AMD EPYC).", "Together these used 6.5 vCPU-hours."]}}